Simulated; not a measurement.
{"formula": "Ba3Bi2O6", "space_group": "I4/mmm", "property": "quasiparticle band gap", "method": {"name": "G₀W₀ from r²SCAN, without phonons or spin–orbit coupling, but for the values that name the coupling", "program": "dft", "known_error": "In our tests on nine simple compounds of Tl, Pb or Bi, G₀W₀ from r²SCAN was 0.3 eV too wide on average with spin–orbit coupling."}, "notes": ["For the gap with spin–orbit coupling, each band edge is moved as the coupling moves it in r²SCAN.", "The DFT code gives the quasiparticle levels, and our own scripts extrapolate them in plane waves and k-points and interpolate them onto a denser mesh of k-points.", "Coordinates of k are in the reciprocal axes of the conventional cell."], "caution": "The crystal's structure or ground state is in some doubt; see the notes after the results.", "structure": {"cell": {"a": 4.569, "c": 20.377}, "sites": [["Ba", "2a", 0, 0, 0], ["Ba", "4e", 0, 0, 0.1808], ["Bi", "4e", 0, 0, 0.4067], ["O", "4e", 0, 0, 0.3041], ["O", "8g", 0, 0.5, 0.0927]], "relaxed_in": "r²SCAN", "starting_structure": "a calculated one, made by putting other elements into a structure from the Materials Project or the Crystallography Open Database and relaxing it with the learned potential PET-OMat"}, "values": {"band_gap_eV": 1.47, "gap_type": "indirect", "valence_top_at": "zone-boundary point k = (0.5, 0.5, 0.5)", "conduction_bottom_at": "near k = (0.35, 0.35, 0)", "least_direct_gap_eV": 2.08, "least_direct_gap_at": "near k = (0.45, 0.45, 0)", "numerical_error_eV": 0.09, "quasiparticle_weight_at_valence_top": 0.77, "quasiparticle_weight_at_conduction_bottom": 0.8, "gap_between_the_same_states_in_r²SCAN_eV": 0.72, "gap_between_the_same_states_with_bare_exchange_eV": 6.0, "band_gap_with_spin_orbit_eV": 1.42, "least_direct_gap_with_spin_orbit_eV": 1.74}, "ground_state": {"method": "r²SCAN", "program": "dft", "energy_above_hull_meV_per_atom": 42, "band_gap_eV": 0.72, "band_gap_with_spin_orbit_eV": 0.68, "magnetic_order": "none"}, "notes_on_the_results": {"notes": ["On 72 k-points, with the screening and the empty bands cut off at 100 eV, G₀W₀'s gap is an unconverged 1.03 eV. Extrapolating the mesh, from 36 and 72 points, changes that by +0.02 eV. Extrapolating the basis, by runs with harder PAW files and cutoffs of up to 260 eV on a coarser mesh, and by a remainder that is fitted to higher cutoffs in small cells, changes it by +0.42 eV. An edge lies between the mesh's points, where the correction is interpolated. The numerical error is about ±0.09 eV, mostly from the basis.", "The remaining notes are on the crystal's structure and ground state.", "The crystal lies 42 meV per atom above another structure of this formula, one built by analogy with a form of Ba₃Sb₂O₆, in space group P-1."]}, "run_times": {"this_property": ["G₀W₀@r²SCAN quasiparticle energies with their ground state, 3 runs (11 atoms): from 18 s (16 k-points, 531 bands, 100 eV screening cutoff) to 32 s (16 k-points, 576 bands, 105 eV screening cutoff) on 4 vCPUs (AMD EPYC), summing to 76 s.", "G₀W₀@r²SCAN quasiparticle energies with their ground state, 3 runs (11 atoms): from 17 s (72 k-points, 531 bands, 100 eV screening cutoff) to 2.2 min (16 k-points, 2,080 bands, 260 eV screening cutoff) on 16 vCPUs, summing to 3.1 min.", "r²SCAN single point with band energies, 2 runs (11 atoms, 100 k-points): 9 s (bands at 9 k-points) and 14 s (bands at 3 k-points) on 4 vCPUs (Intel Xeon).", "r²SCAN+SOC single point with band energies (11 atoms, 72 k-points, with a search for the band edges over many further k-points): 31 s on 4 vCPUs (Intel Xeon 6975P-C).", "Together these used 59 vCPU-minutes."]}}